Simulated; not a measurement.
{"series": "MoOBr3* → MoBr3* + O*, on the clean faces of conductors", "what_changes": "the face", "about": "These values are gathered from the members' own records, and the series may have further members that aren't given here. A pair of members is compared in the methods that have both. The methods disagree on it if two put it in opposite orders, each by more than any stated margin, and it's otherwise too close to tell if one is within that margin. Signs are counted likewise. A percentage is null where the mean size is within the margin. Agreement between methods doesn't show that they're right.", "quantities": [{"quantity": "the barrier, as the rise from the reactants to the highest of them, the top and the products, in eV"}, {"quantity": "the reaction's energy, in eV", "methods_and_checks": ["Plane-wave PAW DFT. rev-vdW-DF2 made the structures and vibrations, from starts that learned potentials proposed, and r²SCAN+rVV10, optB88-vdW and RPBE are single points on those structures. optB88-vdW is close kin to rev-vdW-DF2, so their agreement shows little, and RPBE has no dispersion, so it binds large fragments too weakly. A star marks what is adsorbed. Each fragment is alone in its cell on a clean face, where a film that grows is crowded and rough. Energies are electronic, with no zero-point energy unless they say so. Against 9 binding energies of H, O and small molecules on Ru, Rh and Ir, derived from measurements, the mean absolute error was 0.33 eV (29% of the mean size) in rev-vdW-DF2, 0.49 (43%) in r²SCAN+rVV10, 0.33 (29%) in optB88-vdW and 0.29 (25%) in RPBE. In rev-vdW-DF2, all of them were too strong. RPBE's error is mostly that of NH₃ and two alkanes, which it binds too weakly or not at all. In rev-vdW-DF2, 7 differences between them of over 0.2 eV (0.61 on average) were 25% off, and 100% had the right sign. So rev-vdW-DF2 missed our pass mark (0.2 eV and 25%, with differences under 50% off and 85% right in sign). Trends between faces are barely tested. No measured case had a halogen, a precursor or a large ligand, or was on Mo or a compound. In all 26 whole reactions that were checked against tabulated enthalpies (of metal halides, carbonyls and RuO₄), all four methods put the way from the gaseous precursor to the film too far uphill, by a mean 1.6 to 1.9 eV a molecule (47% to 57% of the mean size). Their spread doesn't show this error, and how it's shared among the steps is unknown."], "members": [{"member": "Mo(111)", "rev-vdW-DF2": -1.67, "r²SCAN+rVV10": -1.81, "optB88-vdW": -1.51, "RPBE": -1.37}, {"member": "Mo(321)", "rev-vdW-DF2": 0.55, "r²SCAN+rVV10": 0.58, "optB88-vdW": 0.51, "RPBE": 0.45}, {"member": "Mo₃Si(110)", "rev-vdW-DF2": -0.12, "r²SCAN+rVV10": -0.06, "optB88-vdW": -0.12, "RPBE": -0.28}, {"member": "Mo₅Si₃(110)", "rev-vdW-DF2": -1.25, "r²SCAN+rVV10": -1.34, "optB88-vdW": -1.25, "RPBE": -1.19}, {"member": "hexagonal MoSi₂(10-11)", "note": "MoOBr3* moves an atom of the slab by 0.82 Å, so it doesn't simply lie on the face as that was cut. MoBr3* moves an atom of the slab by 1.16 Å, so it doesn't simply lie on the face as that was cut.", "rev-vdW-DF2": -0.09, "r²SCAN+rVV10": -0.22, "optB88-vdW": -0.08, "RPBE": -0.27}, {"member": "tetragonal MoSi₂(110)", "rev-vdW-DF2": 0.36, "r²SCAN+rVV10": 0.29, "optB88-vdW": 0.32, "RPBE": 0.29}, {"member": "tetragonal MoSi₂(112)", "rev-vdW-DF2": -0.79, "r²SCAN+rVV10": -0.75, "optB88-vdW": -0.77, "RPBE": -0.91}]}]}